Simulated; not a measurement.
{"formula": "SmCoGe2", "space_group": "Cmcm", "property": "shifts of the vibrations at Γ with pressure", "method": {"name": "harmonic modes at Γ, from force constants by perturbation theory in r²SCAN, in cells with 2% less and more volume, with the shape and atoms relaxed", "program": "Our DFT code, with our own scripts for the modes and their slopes", "known_error": "In our only test on a metal, Sb, the slope was nearly twice the measured one, while in 14 insulators without moments, half of 62 measured slopes, all under 10 cm⁻¹ per GPa, were met within 0.4."}, "notes": ["A Grüneisen parameter is −d ln ν/d ln V, and a slope is that times the frequency over the bulk modulus, both at zero pressure and 0 K.", "In our tests, two codes' Grüneisen parameters differed by up to 0.15 for lines above 170 cm⁻¹, and mostly by up to 0.4 for those from 90 to 150, and none under 90 was compared. For a line near 90 cm⁻¹ that pressure softens fast, they were −5.9 and −4.4.", "In our tests on 20 non-magnetic metals in r²SCAN, 1.5 times the k-points along each axis changed the highest line's Grüneisen parameter by 3% or less in 18, and by 10 and 14% in the other two.", "The k-points can move a metal's low modes far: in our tests a denser mesh raised one by half in one metal, and made a large imaginary one real in another.", "Our tests of these vibrations against measurement had no crystal with a partly filled 4f shell in the core.", "The remaining notes are on the crystal's structure and ground state.", "Sm is calculated as trivalent, with its 4f electrons held in the core, so their moment and levels are left out. Its PAW file is pslibrary's, regenerated with an added f projector that was set by agreement with VASP."], "caution": "Some of these results are doubtful; see the notes after them.", "structure": {"cell": {"a": 4.194, "b": 16.468, "c": 4.171}, "sites": [["Sm", "4c", 0, 0.1091, 0.25], ["Co", "4c", 0, 0.3176, 0.25], ["Ge", "4c", 0, 0.4547, 0.25], ["Ge", "4c", 0, 0.7497, 0.25]], "relaxed_in": "r²SCAN", "starting_structure": "a calculated one from the Materials Project"}, "values": {"highest_mode_slope_cm-1_per_GPa": 4.0, "highest_mode_gruneisen_parameter": 1.46, "least_gruneisen_parameter_of_modes_from_50_cm-1": 0.6, "modes": [{"frequency_cm-1": 52, "symmetry": "B1g", "allowed_in": "Raman", "gruneisen_parameter": 3.0, "slope_cm-1_per_GPa": 1.4, "kinetic_energy_and_motion": "Ge 58%, Sm 38%"}, {"frequency_cm-1": 81, "symmetry": "B3g", "allowed_in": "Raman", "gruneisen_parameter": 1.6, "slope_cm-1_per_GPa": 1.1, "kinetic_energy_and_motion": "Sm 60%, Ge 23%, Co 16%"}, {"frequency_cm-1": 94, "symmetry": "B3u", "allowed_in": "infrared", "gruneisen_parameter": 1.3, "slope_cm-1_per_GPa": 1.1, "kinetic_energy_and_motion": "Ge 55%, Co 30%, Sm 16%"}, {"frequency_cm-1": 94, "symmetry": "B1u", "allowed_in": "infrared", "gruneisen_parameter": 1.0, "slope_cm-1_per_GPa": 0.9, "kinetic_energy_and_motion": "Ge 55%, Co 29%, Sm 16%"}, {"frequency_cm-1": 96, "symmetry": "B3g", "allowed_in": "Raman", "gruneisen_parameter": 1.1, "slope_cm-1_per_GPa": 0.9, "kinetic_energy_and_motion": "Co 36%, Sm 33%, Ge 32%"}, {"frequency_cm-1": 97, "symmetry": "B1g", "allowed_in": "Raman", "gruneisen_parameter": 0.6, "slope_cm-1_per_GPa": 0.6, "kinetic_energy_and_motion": "Ge 51%, Co 48%"}, {"frequency_cm-1": 107, "symmetry": "Ag", "allowed_in": "Raman", "gruneisen_parameter": 2.0, "slope_cm-1_per_GPa": 1.9, "kinetic_energy_and_motion": "Sm 99%"}, {"frequency_cm-1": 128, "symmetry": "B1g", "allowed_in": "Raman", "gruneisen_parameter": 1.6, "slope_cm-1_per_GPa": 1.9, "kinetic_energy_and_motion": "Sm 60%, Ge 38%"}, {"frequency_cm-1": 129, "symmetry": "B2u", "allowed_in": "infrared", "gruneisen_parameter": 1.8, "slope_cm-1_per_GPa": 2.1, "kinetic_energy_and_motion": "Sm 54%, Ge 30%, Co 16%"}, {"frequency_cm-1": 139, "symmetry": "B1u", "allowed_in": "infrared", "gruneisen_parameter": 1.8, "slope_cm-1_per_GPa": 2.3, "kinetic_energy_and_motion": "Ge 58%, Sm 41%"}, {"frequency_cm-1": 148, "symmetry": "B3u", "allowed_in": "infrared", "gruneisen_parameter": 1.9, "slope_cm-1_per_GPa": 2.6, "kinetic_energy_and_motion": "Ge 57%, Sm 42%"}, {"frequency_cm-1": 175, "symmetry": "Ag", "allowed_in": "Raman", "gruneisen_parameter": 1.37, "slope_cm-1_per_GPa": 2.1, "kinetic_energy_and_motion": "Ge 96%"}, {"frequency_cm-1": 188, "symmetry": "B2u", "allowed_in": "infrared", "gruneisen_parameter": 1.24, "slope_cm-1_per_GPa": 2.1, "kinetic_energy_and_motion": "Ge 97%"}, {"frequency_cm-1": 188, "symmetry": "Ag", "allowed_in": "Raman", "gruneisen_parameter": 1.41, "slope_cm-1_per_GPa": 2.4, "kinetic_energy_and_motion": "Ge 65%, Co 34%"}, {"frequency_cm-1": 198, "symmetry": "B3g", "allowed_in": "Raman", "gruneisen_parameter": 2.47, "slope_cm-1_per_GPa": 4.3, "kinetic_energy_and_motion": "Ge 93%"}, {"frequency_cm-1": 230, "symmetry": "B3u", "allowed_in": "infrared", "gruneisen_parameter": 2.09, "slope_cm-1_per_GPa": 4.3, "kinetic_energy_and_motion": "Co 53%, Ge 47%; stretches Co–Ge"}, {"frequency_cm-1": 242, "symmetry": "B1u", "allowed_in": "infrared", "gruneisen_parameter": 1.52, "slope_cm-1_per_GPa": 3.3, "kinetic_energy_and_motion": "Co 54%, Ge 46%; stretches Co–Ge"}, {"frequency_cm-1": 271, "symmetry": "B1g", "allowed_in": "Raman", "gruneisen_parameter": 1.91, "slope_cm-1_per_GPa": 4.6, "kinetic_energy_and_motion": "Ge 53%, Co 46%; stretches Co–Ge"}, {"frequency_cm-1": 279, "symmetry": "B3g", "allowed_in": "Raman", "gruneisen_parameter": 1.55, "slope_cm-1_per_GPa": 3.9, "kinetic_energy_and_motion": "Ge 52%, Co 48%; stretches Co–Ge"}, {"frequency_cm-1": 298, "symmetry": "B2u", "allowed_in": "infrared", "gruneisen_parameter": 1.5, "slope_cm-1_per_GPa": 4.0, "kinetic_energy_and_motion": "Co 68%, Ge 32%; stretches Co–Ge"}, {"frequency_cm-1": 306, "symmetry": "Ag", "allowed_in": "Raman", "gruneisen_parameter": 1.46, "slope_cm-1_per_GPa": 4.0, "kinetic_energy_and_motion": "Co 62%, Ge 38%; stretches Co–Ge"}], "bulk_modulus_GPa": 112, "percent_change_of_axes_for_1_percent_of_volume": {"a": 0.42, "b": 0.26, "c": 0.32}}, "ground_state": {"method": "r²SCAN", "program": "our DFT code", "energy_above_hull_meV_per_atom": 0, "magnetic_order_without_4f_moments": "none"}, "notes_on_the_results": {"notes": ["If it's really a metal, free electrons largely hide the infrared lines.", "A separate calculation of its harmonic spectrum, by frozen waves, found no imaginary mode at its own wavevectors.", "The remaining notes are on the crystal's structure and ground state.", "Learned potentials relaxed some other structures of this formula and put them higher, and DFT didn't calculate them, so one may still be lower."]}, "run_times": {"this_property": ["Our DFT code, r²SCAN relaxation in a fixed cell, 6 runs (8 atoms, 576 k-points): from 8 s (2 steps) to 29 s (4 steps) on 16 vCPUs, summing to 2.0 min.", "Our DFT code, r²SCAN DFPT Γ-point phonons with their ground state, 3 runs (8 atoms, 576 k-points): 7.2 to 31 min each on 16 vCPUs, summing to 46 min.", "Together these used 13 vCPU-hours."]}}